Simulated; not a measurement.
{"formula": "Dy2Al3Si2", "space_group": "C2/m", "property": "Bader charges", "method": {"name": "r²SCAN, with Bader's analysis of the density", "program": "our DFT code", "known_error": "In our tests on ten compounds of lanthanides with 4f in the core, our DFT code's charge on the lanthanide was 0.03 to 0.08 e higher than VASP's, and no other element's differed by more."}, "notes": ["Sites are numbered by element in the order of the structure's list, and are given only where an element's atoms differ by 0.05 e or more.", "A Bader charge is not an oxidation state: in a salt it's usually smaller, and in an alloy it also counts how the atoms share the space.", "Our own script averages the atoms' charges, and gives any maximum of the density on a bond between two like atoms of a non-metal or metalloid to those atoms.", "Electrons between the atoms, as in an electride, count as an atom's unless the density has a maximum there.", "The remaining notes are on the crystal's structure and ground state.", "Dy is calculated as trivalent, with its 4f electrons held in the core, so their moment and levels are left out. Its PAW file is pslibrary's, regenerated with an added f projector that was set by agreement with VASP."], "values": {"mean_charges_e": {"Dy": 1.35, "Al": 0.32, "Si": -1.82}, "charges_of_unlike_sites_e": {"Al1": 0.22, "Al2": 0.36}, "mean_basin_volumes_Å3": {"Dy": 16.9, "Al": 16.2, "Si": 24.9}}, "structure": {"cell": {"a": 10.131, "b": 4.033, "c": 6.587, "beta": 100.97}, "sites": [["Dy", "4i", 0.3801, 0, 0.6777], ["Al", "2a", 0, 0, 0], ["Al", "4i", 0.3064, 0, 0.132], ["Si", "4i", 0.0924, 0, 0.6408]], "relaxed_in": "r²SCAN", "starting_structure": "a measured one from the Crystallography Open Database"}, "ground_state": {"method": "r²SCAN", "program": "our DFT code", "energy_above_hull_meV_per_atom": 0, "magnetic_order_without_4f_moments": "none"}, "run_times": {"this_property": ["Our DFT code, r²SCAN single point with Bader charges (7 atoms, 750 k-points): 9 s on 16 vCPUs (AMD EPYC)."]}}